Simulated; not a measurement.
{"material": "amorphous SiO₂/largely crystalline HfO₂ with an oxide layer of 50% Ho and 50% Lu", "family": "dipole layers between amorphous silica and largely crystalline hafnia", "design": {"dopant": "Lu", "codopant": "Ho", "share": 50}, "added_cations_1e14_per_cm2": {"Ho": 3.63, "Lu": 3.63}, "method": "Learned potentials made this structure. NEP89 quenched the two films, and PET-MAD relaxed them, and then, with every mass set to 25 u, melted the middle of the stack at 5000 K, held it at 3200 K for 4.5 ps, cooled it to 1400 K in 9 ps and then to 100 K, and relaxed it. r²SCAN in our DFT code at 500 eV (PAW, Γ point, dipole correction) then relaxed it for up to 12 steps, towards 0.12 eV/Å. Atoms tagged 0 stayed where the potentials put them, and those tagged 2 moved as one body. The undoped stacks' and crystalline oxides' values were calculated beforehand in our DFT code, with the same PAW files. A threshold shift is the vacuum step of a blank, which is the same stack with a layer of HfO₂, less this stack's. The learned potential is poor for open 4f shells, so it melted Y in place of Ho, and only the DFT relaxation tells the two apart. There Ho is trivalent, with its 4f electrons held in the core, so their levels are left out of the gap.", "check_against_measurements": "This method missed its check: for six elements, differences between mean shifts were 0.32 V off, where 0.25 was allowed and predicting no change gives 0.44. That supports a large change's direction, and not its size. The other quantities are unchecked. No measured shift was compared for Ho. No measured shift was compared for Lu.", "limits": "There is no silicon channel, gate metal or fixed charge, and the layer was put at the interface by hand. The potentials have no explicit long-range electrostatics. PET-MAD's energies favour large dipoles more than r²SCAN's do, so it probably exaggerates differences between layers. The slab's free faces can set its gap. The melt's height is fixed by an assumed volume for each oxide, which the added thickness mostly repeats.", "note": "This is one small glass. Its step scatters from glass to glass by 0.6 to 1.2 V, depending on the layer, so only the mean of many is a prediction. A state's shares are as our DFT code divides it among the atoms, and another division would give other shares.", "caution": "Some of these results are doubtful; see the notes after them.", "zero_of_the_shifts": "The blank only adds HfO₂ to HfO₂, which should shift nothing, yet its vacuum step lies 0.26 ± 0.05 V from that of the stack with no layer, for an unknown cause. So the zero of these shifts is unsure by about that much, and those from the blank were mostly more negative than the measured ones. This layer's mean shift is negative from the blank and positive from the stack with no layer, so the calculation doesn't show which way it moves a threshold.", "threshold_shift_of_all_cells_V": {"mean": -0.219, "standard_error": 0.072, "cells": 128, "mean_from_the_stack_with_no_layer": 0.046}, "r2SCAN": {"vacuum_step_hafnia_less_silica_eV": -1.587, "slab_gap_eV": 4.153, "highest_filled_state_shares": {"O": 0.94, "Si": 0.02, "Hf": 0.02, "Ho": 0.01, "Lu": 0.01}, "lowest_empty_state_shares": {"O": 0.38, "Si": 0.0, "Hf": 0.62, "Ho": 0.0, "Lu": 0.0}, "threshold_shift_V": 0.621, "largest_force_left_eV_per_angstrom": 0.084, "dopants": {"Ho": {"effective_coordination_number": 5.33, "oxygen_bond_angstrom": 2.251, "share_of_its_oxygens_on_Si": 0.42, "share_of_its_oxygens_on_Hf": 0.74}, "Lu": {"effective_coordination_number": 5.09, "oxygen_bond_angstrom": 2.212, "share_of_its_oxygens_on_Si": 0.61, "share_of_its_oxygens_on_Hf": 0.5}}, "Si_O_Si_bridges": 39, "oxygens_on_one_Si": 18, "O_O_bonds": 0}, "HSE06_on_that_structure": {"vacuum_step_hafnia_less_silica_eV": -1.713, "slab_gap_eV": 5.226}, "structure_from_the_learned_potentials": {"cell_angstrom": [10.5, 10.5, 29.0], "elements": "O Si Si Si O O O Si O O O O O O O Si O O Si Si O O Si O O Si O O Si O Si O Si O Si O O O Si O O O O O Si Si O O O Si O O O O Si O O Si O O O O O Si O Si O Si Si Si O O O O Hf O O O Hf Hf O Hf O Hf Hf O O Hf O O O O Hf O O O O Hf Hf O O O Hf O O Hf O O O O Hf O Hf Hf O O Hf Hf Hf O O O O O O O O O Hf O O Hf Hf Hf Hf O O O O Hf O O O O O Ho O O O O Lu Lu Ho O Ho O O Lu Lu Ho O O O O", "tags": "00010101100101010011101101110001011110000001000010010101011110101100010112121211111222221212111212222222112122211212121121221211112122121122211111111111111111111111", "positions_angstrom": [[7.743, 0.365, 5.603], [9.655, 6.299, 8.222], [7.18, 1.645, 6.478], [8.88, 6.005, 11.149], [1.966, 5.513, 5.806], [2.425, 3.36, 9.701], [10.245, 7.582, 7.437], [2.162, 9.599, 10.366], [3.468, 8.754, 10.803], [6.762, 8.245, 5.409], [7.498, 1.3, 8.056], [8.546, 6.056, 18.013], [8.402, 5.485, 7.572], [6.937, 1.473, 12.256], [0.429, 5.288, 8.144], [6.807, 1.936, 13.812], [3.124, 0.401, 6.83], [3.268, 7.054, 7.568], [7.294, 0.505, 18.596], [5.756, 4.815, 13.739], [7.305, 5.69, 10.881], [9.973, 4.476, 5.852], [5.749, 6.094, 11.097], [5.663, 7.553, 11.738], [5.882, 6.712, 7.396], [0.287, 9.645, 15.389], [5.333, 9.992, 12.172], [7.197, 10.187, 10.193], [1.796, 0.036, 7.7], [5.55, 1.588, 6.279], [4.544, 6.226, 8.154], [0.772, 9.152, 11.03], [3.195, 3.532, 8.246], [9.425, 6.639, 9.78], [0.287, 3.594, 12.311], [9.961, 3.143, 13.695], [9.545, 4.586, 11.697], [1.057, 1.199, 8.594], [6.973, 10.341, 8.606], [4.412, 6.795, 5.27], [4.245, 4.676, 7.772], [9.366, 8.758, 5.418], [4.045, 2.17, 8.355], [5.201, 5.043, 12.226], [7.913, 9.271, 5.998], [8.308, 4.665, 6.174], [7.144, 5.593, 5.371], [2.264, 9.379, 8.745], [6.743, 5.978, 14.343], [2.872, 6.86, 5.99], [5.365, 10.351, 8.247], [4.858, 6.15, 9.745], [7.734, 9.245, 7.647], [6.894, 0.317, 17.054], [6.051, 6.814, 5.785], [0.527, 2.463, 11.158], [7.751, 3.126, 6.148], [6.863, 10.402, 11.793], [5.427, 1.603, 14.547], [2.434, 0.713, 10.684], [3.312, 7.232, 16.055], [1.903, 3.441, 7.234], [9.142, 6.904, 12.469], [0.908, 4.65, 6.711], [1.551, 4.421, 12.846], [4.468, 8.615, 12.047], [0.64, 10.018, 6.729], [0.274, 8.526, 6.238], [4.538, 0.976, 7.397], [1.609, 1.951, 10.015], [1.712, 7.989, 5.6], [7.963, 9.64, 12.688], [0.031, 8.328, 17.924], [2.161, 5.762, 21.909], [9.984, 2.433, 19.6], [10.134, 2.267, 21.702], [3.173, 2.445, 18.015], [2.162, 9.262, 21.912], [4.653, 2.414, 19.514], [4.629, 5.736, 19.594], [6.057, 5.848, 18.003], [9.944, 5.876, 19.573], [5.482, 8.658, 18.012], [3.628, 9.261, 23.309], [6.292, 0.518, 22.208], [7.408, 2.269, 21.91], [4.88, 5.767, 21.725], [6.292, 7.516, 22.208], [8.267, 1.817, 18.675], [4.923, 0.515, 23.682], [8.352, 3.82, 16.385], [7.738, 4.018, 23.726], [10.027, 9.074, 19.643], [6.062, 4.043, 20.039], [8.797, 4.109, 19.585], [7.405, 9.268, 21.913], [0.458, 0.493, 19.778], [3.628, 2.261, 23.31], [8.885, 2.266, 23.29], [10.177, 7.517, 23.657], [7.736, 0.519, 23.725], [10.133, 5.766, 21.702], [3.627, 5.761, 23.307], [4.88, 9.267, 21.726], [0.816, 7.477, 20.113], [2.038, 0.75, 17.875], [2.48, 7.511, 23.726], [8.731, 7.488, 20.045], [2.48, 4.011, 23.725], [4.923, 7.513, 23.683], [1.048, 0.511, 22.19], [2.152, 3.905, 16.094], [2.157, 7.406, 17.817], [1.048, 4.011, 22.188], [0.242, 0.351, 16.484], [2.479, 0.511, 23.73], [7.349, 4.13, 18.115], [8.885, 5.765, 23.29], [2.02, 4.137, 18.215], [3.47, 4.041, 19.866], [10.178, 4.013, 23.658], [3.329, 5.638, 17.967], [10.175, 0.516, 23.658], [4.923, 4.015, 23.684], [3.401, 7.456, 19.604], [4.881, 2.268, 21.727], [6.121, 0.63, 19.761], [1.2, 8.36, 15.834], [4.358, 9.213, 19.515], [0.724, 5.809, 17.887], [2.162, 2.26, 21.912], [7.239, 7.643, 18.617], [1.047, 7.512, 22.188], [8.884, 9.266, 23.29], [7.281, 9.765, 15.44], [7.407, 5.767, 21.911], [5.532, 8.989, 15.111], [2.968, 0.759, 16.112], [7.738, 7.516, 23.724], [6.292, 4.017, 22.208], [10.133, 9.266, 21.702], [3.512, 0.612, 19.566], [8.141, 9.652, 18.967], [5.683, 2.911, 17.745], [5.946, 7.444, 20.163], [9.767, 2.328, 15.772], [10.43, 5.82, 14.953], [0.789, 4.068, 19.999], [6.905, 3.598, 13.723], [0.865, 10.028, 13.94], [2.081, 5.379, 14.649], [9.654, 7.125, 16.422], [3.249, 9.283, 15.064], [3.579, 8.178, 13.299], [4.176, 2.654, 15.986], [4.516, 4.664, 14.772], [8.004, 1.223, 14.716], [8.785, 5.054, 13.928], [9.962, 8.957, 12.598], [5.479, 6.957, 16.014], [7.556, 7.961, 16.543], [2.704, 9.334, 18.043], [9.29, 9.018, 15.086], [0.549, 2.5, 17.895]]}, "structure_after_r2SCAN": {"cell_angstrom": [10.5, 10.5, 29.0], "elements": "O Si Si Si O O O Si O O O O O O O Si O O Si Si O O Si O O Si O O Si O Si O Si O Si O O O Si O O O O O Si Si O O O Si O O O O Si O O Si O O O O O Si O Si O Si Si Si O O O O Hf O O O Hf Hf O Hf O Hf Hf O O Hf O O O O Hf O O O O Hf Hf O O O Hf O O Hf O O O O Hf O Hf Hf O O Hf Hf Hf O O O O O O O O O Hf O O Hf Hf Hf Hf O O O O Hf O O O O O Ho O O O O Lu Lu Ho O Ho O O Lu Lu Ho O O O O", "tags": "00010101100101010011101101110001011110000001000010010101011110101100010112121211111222221212111212222222112122211212121121221211112122121122211111111111111111111111", "positions_angstrom": [[7.743, 0.365, 5.603], [9.655, 6.299, 8.222], [7.18, 1.645, 6.478], [8.895, 6.081, 11.114], [1.966, 5.513, 5.806], [2.439, 3.353, 9.7], [10.245, 7.582, 7.437], [2.094, 9.604, 10.349], [3.306, 8.666, 10.85], [6.762, 8.245, 5.409], [7.498, 1.3, 8.056], [8.666, 6.264, 17.698], [8.402, 5.485, 7.572], [6.848, 1.521, 12.032], [0.429, 5.288, 8.144], [6.847, 2.065, 13.572], [3.124, 0.401, 6.83], [3.268, 7.054, 7.568], [7.443, 0.716, 18.195], [5.873, 4.938, 13.572], [7.34, 5.714, 10.803], [9.973, 4.476, 5.852], [5.8, 6.155, 11.004], [5.733, 7.654, 11.563], [5.882, 6.712, 7.396], [0.449, 9.848, 15.077], [5.154, 10.019, 12.079], [7.174, 10.115, 10.193], [1.796, 0.036, 7.7], [5.55, 1.588, 6.279], [4.544, 6.226, 8.154], [0.648, 9.195, 10.897], [3.195, 3.532, 8.246], [9.442, 6.707, 9.75], [0.367, 3.694, 12.219], [10.102, 3.252, 13.626], [9.613, 4.698, 11.658], [1.057, 1.199, 8.594], [6.973, 10.341, 8.606], [4.412, 6.795, 5.27], [4.245, 4.676, 7.772], [9.366, 8.758, 5.418], [4.045, 2.17, 8.355], [5.197, 5.139, 12.116], [7.913, 9.271, 5.998], [8.308, 4.665, 6.174], [7.144, 5.593, 5.371], [2.264, 9.379, 8.745], [6.862, 6.11, 14.11], [2.872, 6.86, 5.99], [5.365, 10.351, 8.247], [4.838, 6.176, 9.722], [7.734, 9.245, 7.647], [7.041, 0.496, 16.67], [6.051, 6.814, 5.785], [0.517, 2.502, 11.113], [7.751, 3.126, 6.148], [6.693, 10.428, 11.737], [5.49, 1.732, 14.328], [2.41, 0.702, 10.687], [3.468, 7.489, 15.919], [1.903, 3.441, 7.234], [9.108, 7.053, 12.376], [0.908, 4.65, 6.711], [1.66, 4.525, 12.649], [4.434, 8.544, 11.973], [0.64, 10.018, 6.729], [0.274, 8.526, 6.238], [4.538, 0.976, 7.397], [1.611, 1.953, 10.005], [1.712, 7.989, 5.6], [7.718, 9.709, 12.786], [0.178, 8.558, 17.606], [2.323, 5.97, 21.563], [10.119, 2.642, 19.255], [10.296, 2.474, 21.356], [3.286, 2.638, 17.71], [2.324, 9.47, 21.566], [4.796, 2.617, 19.177], [4.767, 5.939, 19.277], [6.175, 6.061, 17.672], [10.064, 6.075, 19.245], [5.629, 8.886, 17.698], [3.789, 9.469, 22.963], [6.454, 0.726, 21.861], [7.569, 2.477, 21.564], [5.041, 5.975, 21.379], [6.454, 7.724, 21.862], [8.449, 2.017, 18.221], [5.084, 0.723, 23.336], [8.458, 4.089, 16.018], [7.9, 4.226, 23.38], [10.156, 9.295, 19.306], [6.228, 4.256, 19.693], [8.925, 4.303, 19.232], [7.566, 9.475, 21.566], [0.604, 0.709, 19.449], [3.789, 2.468, 22.963], [9.046, 2.474, 22.944], [10.338, 7.724, 23.311], [7.898, 0.727, 23.379], [10.295, 5.973, 21.356], [3.788, 5.969, 22.961], [5.041, 9.474, 21.38], [0.966, 7.683, 19.76], [2.161, 0.946, 17.58], [2.641, 7.718, 23.38], [8.876, 7.709, 19.708], [2.641, 4.219, 23.379], [5.085, 7.72, 23.337], [1.209, 0.719, 21.844], [2.328, 4.167, 15.81], [2.283, 7.618, 17.62], [1.209, 4.219, 21.842], [0.382, 0.524, 16.198], [2.641, 0.719, 23.384], [7.456, 4.365, 17.788], [9.046, 5.973, 22.944], [2.148, 4.344, 17.876], [3.626, 4.229, 19.559], [10.34, 4.221, 23.312], [3.436, 5.854, 17.725], [10.337, 0.724, 23.312], [5.085, 4.223, 23.338], [3.563, 7.672, 19.345], [5.042, 2.476, 21.38], [6.308, 0.872, 19.391], [1.352, 8.563, 15.51], [4.507, 9.431, 19.198], [0.833, 6.018, 17.584], [2.324, 2.468, 21.566], [7.376, 7.869, 18.275], [1.209, 7.72, 21.842], [9.045, 9.473, 22.944], [7.365, 9.87, 15.055], [7.568, 5.974, 21.565], [5.595, 9.119, 14.843], [3.078, 0.919, 15.829], [7.899, 7.724, 23.378], [6.454, 4.225, 21.862], [10.294, 9.474, 21.356], [3.673, 0.832, 19.273], [8.289, 9.871, 18.615], [5.804, 3.129, 17.404], [6.11, 7.642, 19.826], [9.746, 2.39, 15.588], [10.605, 6.046, 14.682], [0.917, 4.26, 19.668], [6.989, 3.711, 13.464], [0.944, 10.228, 13.607], [2.232, 5.658, 14.342], [9.82, 7.338, 16.13], [3.402, 9.424, 14.857], [3.689, 7.953, 13.269], [4.248, 2.832, 15.711], [4.685, 4.846, 14.658], [8.095, 1.398, 14.414], [8.884, 5.122, 13.916], [9.842, 9.111, 12.47], [5.581, 7.108, 15.719], [7.672, 8.115, 16.186], [2.83, 9.545, 17.8], [9.441, 9.212, 14.809], [0.657, 2.711, 17.549]]}, "notes_on_the_results": {"known_limit": "Where our DFT code holds a lanthanide's 4f shell in the core, it uses pslibrary's PAW files with an added f projector. That projector was set by agreement with VASP, so a repeat in VASP isn't wholly independent. "}, "run_times": ["melt and quench of 2 cells with the learned potential PET-MAD, 64 runs (164 atoms): 3,390 to 8,119 s each on 4 vCPUs (AMD EPYC).", "r²SCAN relaxation in our DFT code, 128 runs (164 atoms): 139 to 1,400 s each on 16 vCPUs (AMD EPYC, Intel Xeon).", "HSE06 single point in our DFT code, 4 runs (164 atoms): 642 to 1,086 s each on 16 vCPUs (AMD EPYC, Intel Xeon)."]}